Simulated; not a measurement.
{"fragment": "Si2Cl6", "formula": "Si2Cl6", "covered_by": "Me-amd*, 4 in the cell, or 2.6 a nm²", "abbreviations": {"Me-amd": "N,N'-dimethylacetamidinate, C4H9N2"}, "face": "CoSi(100)", "about": "Part of a network of reactions for the thermal atomic layer deposition of CoSi on itself. The slab was cut from the crystal at rev-vdW-DF2's lattice (a = 4.419 Å), and is 7.5 Å thick, with its lowest 50% of atoms held and Co and Si outermost. In rev-vdW-DF2 it had the lowest surface energy, by only 1 to 3%, of 29 endings of 6 low-index faces that aren't polar, each in its smallest cell, at chemical potentials midway between those of the film's equilibria with its two neighbouring solids. In rev-vdW-DF2's tests of this slab with Cl, CO and an adatom, a finer k-mesh than the energies' moved an energy of adsorption by up to 0.008 eV (0.5%), a wider cell (where the site was the same) by 0.005 eV (0.3%), and more held layers by 0.01 eV (0.7%), where the percentages are of those energies' mean size. The clean slab has no moment in rev-vdW-DF2, but r²SCAN+rVV10 has a magnetic state that is 20 meV an atom lower, which isn't used.", "method": "Plane-wave PAW DFT in our DFT code. rev-vdW-DF2 made the structures and vibrations, from starts that learned potentials proposed, and r²SCAN+rVV10, optB88-vdW and RPBE are single points on those structures. optB88-vdW is close kin to rev-vdW-DF2, so their agreement shows little. RPBE has no dispersion, so it binds large fragments too weakly, to the slab and to each other. A star marks what is adsorbed. Energies are electronic, with no zero-point energy unless they say so. PET-MAD ran with D3 dispersion. The slab is Co64Si64, with its lowest 64 atoms held, in a cell of 1.56 nm² by 30 Å, with a dipole correction. Its k-mesh is 2×2 shifted for structures and 2×2 shifted for energies, which are extrapolated from a Gaussian smearing of 0.2 eV. Each energy had a search for lower electronic states. rev-vdW-DF2's also tested for a magnet, and the other methods have spin only where it found one. In a bond or a structure the slab's atoms are marked (s) and the layer's (l), and z is from the slab's highest atom under the layer alone. Atoms count as bonded within 1.22 times the sum of their covalent radii plus 0.1 Å, and hollows of different stacking aren't told apart. Wavenumbers are with the slab held still, so by the reduced mass the stretch of a bond to one of its atoms is too low, by up to about half where that atom is much the lighter. The layer is held still too, so the stretch of a heavy atom's bond to one of its light atoms can be several times too low. The layer's copies are spectators, and whatever the equation names is added to them. Every structure has that same count, which stay whole on the slab but are arranged anew, and its energy is taken against the layer alone, as its own search arranged it, which needn't be the lowest way. What is added can squeeze the spectators into the rest of a small cell, which can cost more than on a wide face at this coverage. Only a metal atom that is added, bare or in a complex, may bond to spectators, and not if one of its ligands is their like. Any other bond to one counts as another species, and so as another step. Whether such a layer would form, or last at a process's temperature, isn't tested here.", "the_layer_alone_in_rev-vdW-DF2": {"copies_by_their_bonds": {"N to 1 Co; N to 1 Si": 4}}, "known_errors": ["Against 9 binding energies of H, O and small molecules on Ru, Rh and Ir, derived from measurements, the mean absolute error was 0.33 eV (29% of the mean size) in rev-vdW-DF2, 0.49 (43%) in r²SCAN+rVV10, 0.33 (29%) in optB88-vdW and 0.29 (25%) in RPBE. In rev-vdW-DF2, all of them were too strong. RPBE's error is mostly that of NH₃ and two alkanes, which it binds too weakly or not at all. In rev-vdW-DF2, 7 differences between them of over 0.2 eV (0.61 on average) were 25% off, and 100% had the right sign. So rev-vdW-DF2 missed our pass mark (0.2 eV and 25%, with differences under 50% off and 85% right in sign). Trends between faces are barely tested. No measured case had a halogen, a precursor or a large ligand, or was on Mo or a compound.", "That check is of clean faces. Among spectators only two values were checked, water's binding among O on Ru and CO's barrier to burning among O on Rh (with 0.44 of a layer, against the measured 0.5), and the mean absolute error was 0.18 eV (20% of the mean size) in rev-vdW-DF2, 0.33 (37%) in r²SCAN+rVV10, 0.18 (21%) in optB88-vdW and 0.27 (30%) in RPBE. These are too few for a pass.", "A lower arrangement may exist. A fragment that is no step's reactant has seldom had such a start.", "Of 161 random states and tops on covered faces, a search twice as long from another seed found one lower by over 0.1 eV for 29 (18%), by 1.12 eV at most, and only a higher one for 25. It found one for 1 of the 2 that had none.", "In 14 random cases with no spin in the narrower cells, VASP's r²SCAN+rVV10 gave the saddles' heights over their two ends within 0.008 eV of this program's on average (1.0% of their mean size), and 0.04 eV at worst."], "search": "The learned potential PET-MAD relaxed 56 starts, and then 48 changes to the lowest. The starts brought the free molecule down onto the layer or into a hole in it, or took its poses from the clean face, so a lower form may lie behind a barrier. Some were set aside, as it broke up (2 starts). Another learned potential relaxed the lowest again. DFT relaxed 3 of the proposed structures.", "reaction": "Si2Cl6(g) → Si2Cl6*", "its_energy_eV": {"covered": {"rev-vdW-DF2": -1.34, "r²SCAN+rVV10": -1.48, "optB88-vdW": -1.5, "RPBE": 2.1, "range": "3.60 eV, 224% of their mean size (0.16 eV without RPBE)", "signs": "differ, but only by RPBE's"}, "clean": {"rev-vdW-DF2": -1.74, "r²SCAN+rVV10": -1.86, "optB88-vdW": -1.77, "RPBE": 0.14}}, "rise_from_the_clean_face_eV": {"rev-vdW-DF2": 0.4, "r²SCAN+rVV10": 0.38, "optB88-vdW": 0.28, "RPBE": 1.96, "range": "1.68 eV, 223% of their mean size (0.12 eV without RPBE)", "signs": "agree"}, "entrance": "PET-MAD pressed the molecule through the layer onto the slab and lifted it off in several ways, and DFT relaxed only the highest point of the lowest one or two, with the height of its centre held and springs that keep its bonds from stretching far, which can raise it. A point whose layer then moved by over 0.8 Å is passed over, so the easiest way in may be lower. It lay 6.3 Å from the slab, and at 0.39 eV against the free molecule in rev-vdW-DF2. It was still 1.5 Å above the layer there, so that energy probably comes from bending the molecule or rearranging the layer, which weren't told apart. It may be a real cost of getting ready to bind, or may be the search's. The layer moved by up to 0.7 Å in that relaxation, so a point further in may lie higher.", "in_rev-vdW-DF2": {"bonded": "Si to 1 Co; Cl to 1 Co (×2)", "bonded_on_the_clean_face": "Cl to 1 Co (×3); Si to 1 Co", "bonds_to_the_slab_Å": {"Si2–Co(s)": [2.26], "Cl3–Co(s)": [2.29], "Cl4–Co(s)": [2.4]}, "own_bonds_Å": {"Cl1–Si2": 2.16, "Si2–Cl3": 2.31, "Si2–Cl4": 2.39, "Si2–Si5": 2.4, "Si5–Cl6": 2.08, "Si5–Cl7": 2.09, "Si5–Cl8": 2.09}, "bader_charge_e": -0.88, "bader_charges_e": {"Cl1": -0.72, "Si2": 1.4, "Cl3": -0.64, "Cl4": -0.6, "Si5": 1.88, "Cl6": -0.73, "Cl7": -0.74, "Cl8": -0.73}, "work_function_eV": {"the_layer_alone": 2.69, "with_it": 3.88}, "wavenumbers_cm-1": "39 53 60 74 91 98 103 119 135 138 160 170 179 193 202 220 235 255 294 355 416 504 508 534", "to_the_nearest_spectators_Å": ["Cl3–H(l) 2.47", "Cl1–H(l) 2.51", "Cl4–H(l) 2.59"], "structure_Å": "Cl1 0.00 0.00 2.88; Si2 1.63 -1.18 2.10; Cl3 0.26 -3.03 2.01; Cl4 3.26 0.57 2.22; Si5 2.30 -1.63 4.36; Cl6 2.59 0.07 5.52; Cl7 4.05 -2.75 4.61; Cl8 0.83 -2.67 5.42; Co(s) 2.59 -0.48 0.17; Co(s) -0.36 -3.52 -0.15; H(l) -0.96 -4.97 2.94; H(l) -2.23 1.15 2.75; H(l) 1.68 2.60 1.85"}, "notes": ["Some of the clean face's values are from a cell of another width."], "doubts": ["Some of these results are doubtful; see the notes after them."], "notes_on_the_results": {"doubts": ["In rev-vdW-DF2 2 of 5 starts of Si2Cl6* on the clean face didn't stay as they were. The lowest of those became SiCl2SiCl3* + Cl*, 0.03 eV above the given state, which may be short-lived."]}, "run_times": ["a search for a fragment's layers with the learned potential PET-MAD (248 atoms): 10,028 s on 16 vCPUs (AMD EPYC).", "anneals by molecular dynamics, and relaxations with a learned potential, and not DFT (188 atoms): 56 s on one shared H100.", "relaxations with a learned potential, and not DFT, 2 runs (188 to 196 atoms): 1 to 2 s each on one shared H100.", "rev-vdW-DF2 relaxation of a slab in our DFT code, 7 runs (188 to 196 atoms): 474 to 707 s each on 16 vCPUs (AMD EPYC).", "rev-vdW-DF2 single point on a slab in our DFT code, with a search for lower electronic states, 7 runs (188 to 196 atoms): 75 to 3,477 s each on 16 vCPUs (AMD EPYC, Intel Xeon).", "a search for a fragment's poses with the learned potential PET-MAD (136 atoms): 1,127 s on 16 vCPUs (AMD EPYC).", "a search for a fragment's poses among spectators with the learned potential PET-MAD (196 atoms): 3,679 s on 16 vCPUs (AMD EPYC).", "r²SCAN+rVV10 single point on a slab in our DFT code, with a search for lower electronic states, 4 runs (188 to 196 atoms): 312 to 401 s each on 16 vCPUs (AMD EPYC).", "optB88-vdW single point on a slab in our DFT code, with a search for lower electronic states, 4 runs (188 to 196 atoms): 125 to 185 s each on 16 vCPUs (Intel Xeon).", "RPBE single point on a slab in our DFT code, with a search for lower electronic states, 4 runs (188 to 196 atoms): 50 to 141 s each on 16 vCPUs (AMD EPYC, Intel Xeon).", "rev-vdW-DF2 force constants of an adsorbate by finite differences in our DFT code, 2 runs (196 atoms): 1,219 to 1,836 s each on 16 vCPUs (Intel Xeon).", "rev-vdW-DF2 relaxation with a molecule's height held in our DFT code, with the learned potential PET-MAD choosing the steps, 2 runs (196 atoms): 325 to 559 s each on 16 vCPUs (AMD EPYC, Intel Xeon)."]}